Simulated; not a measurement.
{"formula": "Tl2BaNbBr8", "space_group": "P2/m", "property": "band gap", "method": {"name": "HSE06, without phonons or spin–orbit coupling", "program": "dft", "known_error": "In our one test on a magnet of a 4d or 5d metal HSE06's gap was about 2 eV wider than the measured one, and in 44 magnetic insulators of 3d metals it missed by 0.7 eV on average."}, "notes": ["Whether the gap is direct is judged in the zone of the magnetic cell, which is twice as large as the crystal's primitive cell and folds its bands.", "Spin–orbit coupling, which is left out, may narrow this gap.", "In our tests on 202 insulators with thallium, it took 0.15 eV off the gap in the median, and up to 1.0.", "An atomic sphere holds only a third to three quarters of a 4d or 5d ion's spin.", "The remaining notes are on the crystal's structure and ground state.", "r²SCAN+rVV10 can choose the wrong magnetic order, or give one to a crystal that really has none."], "caution": "The crystal's structure or ground state is in some doubt; see the notes after the results.", "structure": {"cell": {"a": 6.235, "b": 9.147, "c": 8.035, "beta": 112.1}, "sites": [["Tl", "2i", 0, 0.2543, 0], ["Ba", "1g", 0.5, 0, 0.5], ["Nb", "1h", 0.5, 0.5, 0.5], ["Br", "2m", -0.0388, 0, 0.2474], ["Br", "2n", 0.0741, 0.5, 0.3182], ["Br", "4o", 0.4513, 0.2969, 0.716]], "relaxed_in": "r²SCAN+rVV10", "starting_structure": "a calculated one from the Alexandria database"}, "values": {"band_gap_eV": 1.73, "gap_type": "direct", "least_direct_gap_eV": 1.73, "band_gap_with_spin_orbit_eV": null, "sizes_of_the_largest_moments_within_atomic_spheres_μB": {"Nb": 0.7}}, "ground_state": {"method": "r²SCAN+rVV10", "program": "dft", "energy_above_hull_meV_per_atom": 93, "band_gap_eV": 0.66, "band_gap_with_spin_orbit_eV": 0.65, "magnetic_order": "antiferromagnetic"}, "notes_on_the_results": {"notes": ["HSE06 with spin–orbit coupling isn't set up here for magnets. The change that the coupling makes in r²SCAN+rVV10 would leave a gap of 1.72 eV, but what it does to this partly filled shell there needn't hold in HSE06.", "The remaining notes are on the crystal's structure and ground state.", "The crystal's relaxation moved far from the starting structure."]}, "run_times": {"this_property": ["HSE06 single point with band energies (24 atoms, 12 k-points, bands at 4 k-points, spin-polarised): 2.7 min on 32 vCPUs (Intel Xeon)."]}}